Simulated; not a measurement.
{"formula": "NbV3W", "space_group": "C2/m", "property": "Bader charges", "method": {"name": "r²SCAN, with Bader's analysis of the density", "program": "our DFT code", "known_error": "In our tests on over 100 crystals, our DFT code's and VASP's mean charges of an element differed by 0.01 e in the median, and by about 0.3 e at most, in perchlorates, where our DFT code's match a calculation with all the electrons."}, "notes": ["Sites are numbered by element in the order of the structure's list, and are given only where an element's atoms differ by 0.05 e or more.", "A Bader charge is not an oxidation state: in a salt it's usually smaller, and in an alloy it also counts how the atoms share the space.", "Our own script averages the atoms' charges, and gives any maximum of the density on a bond between two like atoms of a non-metal or metalloid to those atoms.", "Electrons between the atoms, as in an electride, count as an atom's unless the density has a maximum there.", "The values leave out spin–orbit coupling."], "caution": "The crystal's structure or ground state is in some doubt; see the notes after the results.", "values": {"mean_charges_e": {"Nb": 0.02, "V": 0.38, "W": -1.17}, "charges_of_unlike_sites_e": {"V1": 0.42, "V2": 0.41, "V3": 0.32}, "mean_basin_volumes_Å3": {"Nb": 16.9, "V": 12.1, "W": 20.8}}, "structure": {"cell": {"a": 12.892, "b": 4.297, "c": 5.411, "beta": 98.73}, "sites": [["Nb", "4i", 0.1982, 0, 0.1473], ["V", "4i", 0.002, 0, 0.7498], ["V", "4i", 0.1974, 0, 0.643], ["V", "4i", 0.4047, 0, 0.0506], ["W", "4i", 0.4009, 0, 0.5478]], "relaxed_in": "r²SCAN", "starting_structure": "a calculated one from the Alexandria database"}, "ground_state": {"method": "r²SCAN", "program": "our DFT code", "energy_above_hull_meV_per_atom": 87, "magnetic_order": "ferrimagnetic", "kind_of_order_is_decided_in_this_method": false}, "notes_on_the_results": {"notes": ["The remaining notes are on the crystal's structure and ground state.", "DFT often gives a metal weak moments that the real one lacks, so this one's may not be real."]}, "run_times": {"this_property": ["Our DFT code, r²SCAN single point with Bader charges (10 atoms, 750 k-points, spin-polarised): 4.6 min on 16 vCPUs (Intel Xeon)."]}}